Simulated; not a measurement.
{"formula": "WMo2Te4Se2", "space_group": "P-6m2", "property": "band gap", "method": {"name": "HSE06, without phonons or spin–orbit coupling, but for the values that name the coupling", "program": "dft"}, "notes": ["The change that spin–orbit coupling makes to the gap is from HSE06 made self-consistent with it.", "In our tests on 16 gaps under 4 eV, HSE06 with the coupling was 0.2 eV narrower than measured on average, and it can be 1 eV narrower in an ionic crystal."], "structure": {"cell": {"a": 3.451, "c": 21.523}, "sites": [["W", "1a", 0, 0, 0], ["Mo", "2h", "1/3", "2/3", 0.3167], ["Te", "2g", 0, 0, 0.2317], ["Te", "2g", 0, 0, 0.4017], ["Se", "2h", "1/3", "2/3", 0.0751]], "relaxed_in": "r²SCAN+rVV10", "starting_structure": "a calculated one from the Alexandria database"}, "values": {"band_gap_eV": 0.9, "gap_type": "direct", "valence_top_at": "H", "conduction_bottom_at": "H", "least_direct_gap_eV": 0.9, "band_gap_with_spin_orbit_eV": 0.69, "least_direct_gap_with_spin_orbit_eV": 0.69}, "ground_state": {"method": "r²SCAN+rVV10", "program": "dft", "energy_above_hull_meV_per_atom": 42, "band_gap_eV": 0.62, "band_gap_with_spin_orbit_eV": 0.49, "magnetic_order": "none"}, "notes_on_the_results": {"notes": ["The conduction bands are as low at K, to within 0.01 eV."], "on_the_method": {"known_error": "In our tests on 27 semiconductors to which it gave under 1 eV, HSE06 missed the measured gap by 0.2 eV on average."}}, "run_times": {"this_property": ["HSE06 single point with band energies, 2 runs (9 atoms): 14 s (25 k-points, bands at 2 k-points) and 74 s (128 k-points, bands at 3 k-points) on 16 vCPUs (AMD EPYC).", "HSE06 single point (9 atoms, 128 k-points): 91 s on 16 vCPUs (AMD EPYC).", "HSE06+SOC single point with band energies (9 atoms, 25 k-points, bands at 2 k-points): 2.3 min on 16 vCPUs (AMD EPYC).", "Together these used 85 vCPU-minutes."]}}